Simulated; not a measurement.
{"title": "The residual resistivity of Ir (fcc) with Cl on sites of Ir, 2.9 for each 100 of all its sites", "composition, at.%": {"Ir": 97.1, "Cl": 2.9}, "the perfect crystal": "Ir (fcc), Fm-3m (225)", "series": ["The residual resistivity of Ir (fcc) with Cl on sites of Ir", "The residual resistivity of Ir (fcc) with defects, about 3 for each 100 of all the crystal's sites", "The residual resistivity of metals with Cl on sites of the host, about 3 for each 100 of all the crystal's sites"], "method": "The Kubo–Greenwood formula, summed by our own script on the levels and velocities of plane-wave PAW DFT in VASP 6.6.1, in r²SCAN, PBEsol and LDA, all on structures that PBEsol relaxed at 400 eV on 2×2×2 k-points. Each method has one self-consistent run on each cell, on 8 other inequivalent k-points, at 400 eV, with a Gaussian smearing of 0.1 eV and the PBE PAW datasets Cl and Ir. The runs have no spin, and no moments were tried. A periodic cell conducts perfectly by itself, so each one's conductivity, as a mean over directions, was summed with an added scattering rate η of 0.1 to 0.5 eV (a Lorentzian's half width), and fitted to 1/(ρ + aη) + cη. The result is the cells' mean ρ, and the extrapolation is our own. The atoms are at rest, so it leaves out phonons, as well as grain boundaries, surfaces, spin–orbit coupling and localisation beyond the cell.", "structures found by": "Three supercells of different shapes each had 208 Ir sites. In each, 6 random Ir atoms were replaced by Cl. Each cell was shaken and relaxed on the learned potential PET-MAD, and PBEsol then relaxed its atoms and its cell. The disorder is frozen in, and wasn't annealed. We didn't calculate whether the crystal would hold so much, or would hold it in this form, so a real film may instead have other defects, clusters or a second phase.", "our tests": "We compared about 680 of our results with about 3 defects for each 100 sites, in PBEsol, with the dilute limit by another method and program, which they needn't match exactly. In hosts with ample carriers, about 530 defects with no spin gave a median of 0.99 times that limit, with four fifths between 0.78 and 1.22 times, and all between 0.3 and 2.5. Another 70 weak scatterers, whose limit is under 5 µΩ·cm, gave 0.8 to 2.3 times, and 34 that were run with spin 0.2 to 1.9. In semimetals and other hosts with few carriers, 46 gave 0.1 to 3.3 times. That leaves out the cases that we call unresolved and ten whose guests lay in another place, and no larger amount was compared. The functionals share these errors, so their spread is no bound on them.", "lab check": "This method narrowly passed its lab check on crystals. r²SCAN (or PBEsol, for three with moments) was off by a factor of 1.32 on average, where our limit for passing is 1.35, against the measured residual resistivities of 21 crystals with 2 to 26% of vacancies or solutes. It gave 0.6 to 1.3 times the measured value, but 3.5 times for one nitride whose perfect crystal is unstable. It put in the right order all ten pairs that differ only in amount, and whose measured values differ by over 20%. None had interstitials or exchanged atoms, and none was of NiAl, TiN, Ru, Mo, Rh or Ir.", "results": {"r²SCAN": {"the residual resistivity, in µΩ·cm": 14.7, "the same from each cell alone, µΩ·cm": [13.5, 14.8, 15.7], "the same from η of 0.2 to 0.6 eV, µΩ·cm": 15.3, "the same for the perfect crystal, which should give zero, µΩ·cm": 0.1, "states at the Fermi level, per eV and atom": 0.86, "the perfect crystal's states there": 0.81}, "PBEsol": {"the residual resistivity, in µΩ·cm": 14.7, "the same from each cell alone, µΩ·cm": [13.6, 14.7, 15.7], "the same from η of 0.2 to 0.6 eV, µΩ·cm": 15.3, "the same for the perfect crystal, which should give zero, µΩ·cm": 0.1, "states at the Fermi level, per eV and atom": 0.9, "the perfect crystal's states there": 0.84}, "LDA": {"the residual resistivity, in µΩ·cm": 14.6, "the same from each cell alone, µΩ·cm": [13.6, 14.6, 15.6], "the same from η of 0.2 to 0.6 eV, µΩ·cm": 15.2, "the same for the perfect crystal, which should give zero, µΩ·cm": 0.1, "states at the Fermi level, per eV and atom": 0.9, "the perfect crystal's states there": 0.84}}, "the methods' range, as % of their mean": 1, "the resistivity over the number of defects for each 100 of all the sites, µΩ·cm": {"r²SCAN": 5.1, "PBEsol": 5.1, "LDA": 5.1}, "each element's rough share of the states at the Fermi level within the atoms' spheres, in r²SCAN, %": {"Ir": 99, "Cl": 1}, "the relaxed cells, in PBEsol": {"density, g/cm³": 22.0, "the perfect crystal's density, g/cm³": 22.6, "swelling over the perfect crystal with as many sites, % by volume (unsure by 0.5 points or more)": 0.6, "the largest principal strain of any cell against the perfect crystal, at equal volumes, % (unsure by up to 2 points)": 0.1, "rms move of the atoms from their sites, Å": 0.1, "shortest and typical distance from an atom of the first element to the nearest of the second, Å": {"Cl–Cl": [2.67, 4.46], "Cl–Ir": [2.24, 2.36], "Ir–Ir": [2.6, 2.68]}}, "the first cell": {"vectors, Å": [[3.844, -9.608, 9.612], [3.84, -7.686, -11.532], [13.441, 5.761, 0.002]], "atoms, Å": [["Cl", 15.06, -0.29, -4.15], ["Cl", 11.83, -7.34, 7.42], ["Cl", 4.07, -2.2, -1.45], ["Cl", 11.78, 2.16, 2.26], ["Cl", 3.6, 0.37, -0.52], ["Cl", 3.83, -1.41, 1.47], ["Ir", 17.32, -3.83, -9.62], ["Ir", 17.33, -5.82, -7.64], ["Ir", 17.29, -7.7, -5.74], ["Ir", 15.36, -11.53, -3.83], ["Ir", 17.28, -9.61, -3.83], ["Ir", 19.21, -7.7, -3.83], ["Ir", 15.35, -13.42, -1.87], ["Ir", 17.28, -11.52, -1.91], ["Ir", 19.21, -9.61, -1.91], ["Ir", 11.53, -5.78, -9.63], ["Ir", 13.4, -3.82, -9.61], ["Ir", 15.36, -1.93, -9.61], ["Ir", 9.6, -9.62, -7.66], ["Ir", 11.52, -7.7, -7.67], ["Ir", 13.4, -5.78, -7.65], ["Ir", 15.33, -3.82, -7.64], ["Ir", 9.6, -11.53, -5.77], ["Ir", 11.52, -9.61, -5.76], ["Ir", 13.43, -7.69, -5.76], ["Ir", 15.35, -5.78, -5.76], ["Ir", 17.29, -3.86, -5.74], ["Ir", 9.6, -13.44, -3.85], ["Ir", 11.51, -11.52, -3.83], ["Ir", 13.43, -9.61, -3.84], ["Ir", 15.36, -7.69, -3.83], ["Ir", 17.28, -5.78, -3.83], ["Ir", 9.57, -15.34, -1.86], ["Ir", 11.53, -13.46, -1.9], ["Ir", 13.44, -11.52, -1.91], ["Ir", 15.36, -9.6, -1.91], ["Ir", 17.29, -7.69, -1.91], ["Ir", 15.36, -11.51, 0.02], ["Ir", 17.29, -9.61, 0.01], ["Ir", 19.21, -7.69, 0.01], ["Ir", 5.75, -7.68, -9.54], ["Ir", 7.69, -5.73, -9.54], ["Ir", 9.6, -3.84, -9.59], ["Ir", 5.77, -9.63, -7.66], ["Ir", 7.69, -7.66, -7.62], ["Ir", 9.61, -5.76, -7.67], ["Ir", 11.52, -3.84, -7.68], ["Ir", 13.43, -1.92, -7.69], ["Ir", 15.36, 0.0, -7.68], ["Ir", 5.76, -11.54, -5.76], ["Ir", 7.69, -9.62, -5.78], ["Ir", 9.6, -7.69, -5.75], ["Ir", 11.52, -5.77, -5.75], ["Ir", 13.43, -3.86, -5.75], ["Ir", 15.4, -1.97, -5.81], ["Ir", 7.68, -11.53, -3.83], ["Ir", 9.61, -9.61, -3.84], ["Ir", 11.52, -7.69, -3.83], ["Ir", 13.44, -5.78, -3.83], ["Ir", 15.38, -3.85, -3.84], ["Ir", 7.69, -13.45, -1.91], ["Ir", 9.6, -11.53, -1.91], ["Ir", 11.52, -9.61, -1.91], ["Ir", 13.44, -7.69, -1.91], ["Ir", 15.37, -5.77, -1.91], ["Ir", 17.29, -3.86, -1.91], ["Ir", 7.68, -15.37, 0.01], ["Ir", 9.61, -13.44, 0.02], ["Ir", 11.52, -11.53, 0.01], ["Ir", 13.44, -9.61, 0.01], ["Ir", 15.36, -7.69, 0.0], ["Ir", 17.28, -5.77, 0.0], ["Ir", 13.44, -11.52, 1.94], ["Ir", 15.37, -9.61, 1.92], ["Ir", 17.28, -7.68, 1.91], ["Ir", 3.85, -7.67, -7.67], ["Ir", 5.77, -5.75, -7.68], ["Ir", 7.69, -3.83, -7.67], ["Ir", 5.77, -7.69, -5.76], ["Ir", 7.68, -5.76, -5.74], ["Ir", 9.61, -3.85, -5.75], ["Ir", 11.51, -1.93, -5.77], ["Ir", 13.4, 0.04, -5.8], ["Ir", 5.77, -9.62, -3.84], ["Ir", 7.68, -7.7, -3.84], ["Ir", 9.61, -5.78, -3.84], ["Ir", 11.52, -3.84, -3.83], ["Ir", 13.41, -1.97, -3.8], ["Ir", 5.77, -11.54, -1.92], ["Ir", 7.68, -9.61, -1.92], ["Ir", 9.6, -7.69, -1.91], ["Ir", 11.52, -5.78, -1.92], ["Ir", 13.44, -3.86, -1.91], ["Ir", 15.37, -1.97, -1.88], ["Ir", 7.69, -11.53, 0.0], ["Ir", 9.61, -9.61, 0.0], ["Ir", 11.52, -7.69, 0.0], ["Ir", 13.44, -5.77, 0.0], ["Ir", 15.36, -3.87, 0.01], ["Ir", 7.68, -13.45, 1.92], ["Ir", 9.6, -11.53, 1.93], ["Ir", 11.52, -9.6, 1.92], ["Ir", 13.44, -7.69, 1.92], ["Ir", 15.36, -5.77, 1.93], ["Ir", 17.28, -3.84, 1.93], ["Ir", 13.44, -9.61, 3.84], ["Ir", 15.35, -7.69, 3.85], ["Ir", 17.27, -5.77, 3.84], ["Ir", 3.88, -5.76, -5.79], ["Ir", 5.76, -3.84, -5.76], ["Ir", 7.69, -1.94, -5.79], ["Ir", 3.88, -7.71, -3.82], ["Ir", 5.74, -5.77, -3.84], ["Ir", 7.68, -3.86, -3.85], ["Ir", 9.6, -1.93, -3.84], ["Ir", 11.53, -0.02, -3.83], ["Ir", 13.4, 1.95, -3.83], ["Ir", 5.76, -7.7, -1.92], ["Ir", 7.68, -5.78, -1.92], ["Ir", 9.59, -3.86, -1.92], ["Ir", 11.52, -1.95, -1.91], ["Ir", 13.41, -0.01, -1.87], ["Ir", 5.76, -9.62, 0.01], ["Ir", 7.68, -7.7, 0.0], ["Ir", 9.6, -5.77, 0.0], ["Ir", 11.51, -3.86, 0.01], ["Ir", 13.43, -1.95, 0.01], ["Ir", 15.35, -0.04, -0.02], ["Ir", 5.76, -11.52, 1.92], ["Ir", 7.68, -9.61, 1.92], ["Ir", 9.6, -7.68, 1.92], ["Ir", 11.52, -5.77, 1.92], ["Ir", 13.43, -3.85, 1.93], ["Ir", 15.37, -1.94, 1.93], ["Ir", 7.68, -11.53, 3.87], ["Ir", 9.6, -9.61, 3.83], ["Ir", 11.52, -7.7, 3.85], ["Ir", 13.44, -5.77, 3.84], ["Ir", 15.35, -3.85, 3.84], ["Ir", 13.48, -7.73, 5.74], ["Ir", 15.36, -5.75, 5.76], ["Ir", 17.28, -3.85, 5.76], ["Ir", 5.77, -13.41, 3.82], ["Ir", 3.81, -3.87, -3.87], ["Ir", 5.77, -1.92, -3.88], ["Ir", 7.67, -0.05, -3.88], ["Ir", 3.84, -5.77, -1.94], ["Ir", 5.8, -3.89, -1.96], ["Ir", 7.67, -1.9, -1.93], ["Ir", 9.62, -0.05, -1.9], ["Ir", 11.49, 1.91, -1.88], ["Ir", 13.44, 3.83, -1.93], ["Ir", 3.84, -7.7, 0.0], ["Ir", 5.77, -5.79, 0.02], ["Ir", 7.69, -3.86, 0.01], ["Ir", 9.6, -1.93, 0.0], ["Ir", 11.51, -0.02, 0.01], ["Ir", 13.44, 1.88, -0.03], ["Ir", 5.76, -7.69, 1.93], ["Ir", 7.68, -5.79, 1.92], ["Ir", 9.6, -3.85, 1.93], ["Ir", 11.52, -1.9, 1.92], ["Ir", 13.46, -0.06, 1.91], ["Ir", 5.76, -9.62, 3.85], ["Ir", 7.68, -7.69, 3.83], ["Ir", 9.6, -5.76, 3.83], ["Ir", 11.52, -3.85, 3.85], ["Ir", 13.44, -1.93, 3.86], ["Ir", 15.37, -0.02, 3.86], ["Ir", 5.76, -11.56, 5.76], ["Ir", 7.69, -9.61, 5.74], ["Ir", 9.58, -7.69, 5.7], ["Ir", 11.48, -5.72, 5.72], ["Ir", 13.45, -3.84, 5.77], ["Ir", 15.36, -1.94, 5.78], ["Ir", 13.48, -5.72, 7.74], ["Ir", 15.37, -3.84, 7.7], ["Ir", 1.9, -3.9, -1.97], ["Ir", 5.87, 0.06, -1.97], ["Ir", 3.8, -3.97, 0.04], ["Ir", 5.86, -1.93, 0.03], ["Ir", 7.67, 0.0, 0.02], ["Ir", 9.63, 1.9, 0.06], ["Ir", 11.52, 3.87, -0.02], ["Ir", 3.84, -5.76, 1.94], ["Ir", 5.78, -3.87, 1.95], ["Ir", 7.66, -1.94, 1.94], ["Ir", 9.6, -0.02, 1.92], ["Ir", 3.84, -7.7, 3.86], ["Ir", 5.75, -5.76, 3.84], ["Ir", 7.68, -3.83, 3.83], ["Ir", 9.61, -1.93, 3.86], ["Ir", 11.5, -0.05, 3.88], ["Ir", 5.76, -7.68, 5.75], ["Ir", 7.68, -5.75, 5.75], ["Ir", 9.59, -3.84, 5.77], ["Ir", 11.52, -1.93, 5.79], ["Ir", 5.69, -9.65, 7.61], ["Ir", 7.77, -7.61, 7.59], ["Ir", 9.57, -5.71, 7.7], ["Ir", 1.82, -1.99, 0.0], ["Ir", 5.8, 1.94, 0.03], ["Ir", 1.89, -3.88, 1.93], ["Ir", 5.77, 0.02, 1.96], ["Ir", 3.83, -3.84, 3.84], ["Ir", 3.84, -5.77, 5.77], ["Ir", 3.84, -7.66, 7.68], ["Ir", 7.69, -17.28, -1.92]]}, "run_times": ["relaxations with the learned potential PET-MAD, and not DFT, 4 runs (208 atoms): 32 to 106 s each on 4 vCPUs (AMD EPYC).", "PBEsol relaxation, in VASP, 4 runs (208 atoms): 1,807 to 8,605 s each on 32 vCPUs (AMD EPYC, Intel Xeon).", "r²SCAN single point with optical matrix elements, in VASP, 6 runs (208 atoms): 3,081 to 7,020 s each on 32 vCPUs (AMD EPYC, Intel Xeon).", "PBEsol single point with optical matrix elements, in VASP, 6 runs (208 atoms): 2,370 to 5,807 s each on 32 vCPUs (AMD EPYC).", "LDA single point with optical matrix elements, in VASP, 6 runs (208 atoms): 1,721 to 5,494 s each on 32 vCPUs (AMD EPYC, Intel Xeon)."]}